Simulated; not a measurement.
{"formula": "C6H6ONBr", "space_group": "P2_1", "property": "electric field gradients and quadrupole couplings", "method": {"name": "r²SCAN+rVV10", "program": "dft", "known_error": "In our tests on 74 crystals, 83 quadrupole couplings of various elements lay typically 10% from the measured ones, and within 25% four times in five, though small ones can be far off."}, "notes": ["The gradients are for atoms at rest. Vzz is the tensor's principal value of largest size. A coupling is the size of eQVzz/h, for the isotope's tabulated quadrupole moment Q (Stone, IAEA, INDC(NDS)-0833, 2021). A site's number counts its element's sites in the structure's order.", "Our tests had no ²H, and no ¹⁴N in a molecule. Where water or a CH₃, NH₃ or NH₄ group turns, a measured coupling is an average, and can be far smaller.", "The remaining notes are on the crystal's structure and ground state.", "In a crystal of molecules, the gap in r²SCAN+rVV10 was typically 35 to 45% narrower than by G₀W₀ in our tests."], "caution": "Some of these results are doubtful; see the notes after them.", "structure": {"cell": {"a": 3.865, "b": 8.901, "c": 9.002, "beta": 90.59}, "sites": [["C", "2a", 0.0235, 0, 0.3482], ["C", "2a", 0.0566, 0.6372, 0.8787], ["C", "2a", 0.1028, 0.5067, 0.7962], ["C", "2a", 0.1839, 0.6509, 0.0367], ["C", "2a", 0.1884, 0.1258, 0.4054], ["C", "2a", 0.2266, 0.2521, 0.3172], ["H", "2a", 0.0062, 0.3994, 0.5856], ["H", "2a", 0.0424, 0.1646, 0.892], ["H", "2a", 0.2393, 0.4123, 0.8448], ["H", "2a", 0.3375, 0.7541, 0.0454], ["H", "2a", 0.359, 0.3515, 0.3582], ["H", "2a", 0.2483, 0.4412, 0.1052], ["O", "2a", 0.3922, 0.5303, 0.0845], ["N", "2a", 0.1066, 0.2574, 0.1778], ["Br", "2a", 0.3631, 0.1228, 0.603]], "relaxed_in": "r²SCAN+rVV10", "starting_structure": "a measured one from the Crystallography Open Database"}, "values": {"sites": {"C1": {"Vzz_1e21_V_per_m2": 3.39, "asymmetry": 0.15}, "C2": {"Vzz_1e21_V_per_m2": 3.12, "asymmetry": 0.6}, "C3": {"Vzz_1e21_V_per_m2": 2.78, "asymmetry": 0.07}, "C4": {"Vzz_1e21_V_per_m2": 3.17, "asymmetry": 0.37}, "C5": {"Vzz_1e21_V_per_m2": -3.25, "asymmetry": 0.65}, "C6": {"Vzz_1e21_V_per_m2": 2.69, "asymmetry": 0.73}, "H1": {"Vzz_1e21_V_per_m2": 2.86, "asymmetry": 0.05, "isotope": "2H", "quadrupole_coupling_size_MHz": 0.198, "highest_NQR_line_MHz": 0.151}, "H2": {"Vzz_1e21_V_per_m2": 2.63, "asymmetry": 0.09, "isotope": "2H", "quadrupole_coupling_size_MHz": 0.182, "highest_NQR_line_MHz": 0.14}, "H3": {"Vzz_1e21_V_per_m2": 2.91, "asymmetry": 0.05, "isotope": "2H", "quadrupole_coupling_size_MHz": 0.201, "highest_NQR_line_MHz": 0.154}, "H4": {"Vzz_1e21_V_per_m2": 2.66, "asymmetry": 0.08, "isotope": "2H", "quadrupole_coupling_size_MHz": 0.184, "highest_NQR_line_MHz": 0.141}, "H5": {"Vzz_1e21_V_per_m2": 2.75, "asymmetry": 0.08, "isotope": "2H", "quadrupole_coupling_size_MHz": 0.19, "highest_NQR_line_MHz": 0.146}, "H6": {"Vzz_1e21_V_per_m2": 3.13, "asymmetry": 0.15, "isotope": "2H", "quadrupole_coupling_size_MHz": 0.216, "highest_NQR_line_MHz": 0.17}, "O": {"Vzz_1e21_V_per_m2": 16.3, "asymmetry": 0.95, "isotope": "17O", "quadrupole_coupling_size_MHz": 10.1, "highest_NQR_line_MHz": 2.69}, "N": {"Vzz_1e21_V_per_m2": -8.52, "asymmetry": 0.18, "isotope": "14N", "quadrupole_coupling_size_MHz": 4.21, "highest_NQR_line_MHz": 3.35}, "Br": {"Vzz_1e21_V_per_m2": 75.2, "asymmetry": 0.07, "Vzz_axis": "towards a neighbouring C", "isotope": "79Br", "quadrupole_coupling_size_MHz": 561, "highest_NQR_line_MHz": 281}}}, "ground_state": {"method": "r²SCAN+rVV10", "program": "dft", "energy_above_hull_meV_per_atom": 318, "magnetic_order": "none"}, "notes_on_the_results": {"notes": ["Among the atoms of Br, Vzz lies along 2 different directions.", "By Löwdin's projections, Br's p orbital along the axis of Vzz holds 1.18 electrons, and the two across it 1.93 each on average. These counts move charge from anions to cations, so they compare only between sites with like neighbours, and to about 0.03 electron. In our tests such counts followed large changes of a gradient, but not always those of about 10%.", "Where the asymmetry is near 1, Vzz's sign and axis say little.", "The remaining notes are on the crystal's structure and ground state.", "Its volume ends 7% smaller than in the measured structure from which it began. The calculation leaves out thermal and zero-point expansion.", "Another structure of this formula, in space group Pbca, made of separate C₆H₆ONBr molecules whose atoms are bonded differently, lies 35 meV per atom below the crystal."]}, "run_times": {"this_property": ["r²SCAN+rVV10 single point with electric field gradients (30 atoms, 120 k-points): 13 s on 16 vCPUs (AMD EPYC).", "r²SCAN+rVV10 single point (30 atoms, 120 k-points): 18 s on 16 vCPUs (AMD EPYC).", "Together these used 8.3 vCPU-minutes."]}}